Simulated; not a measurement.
{"formula": "SrCaMnNbO6", "space_group": "I-4m2", "property": "magnetic ordering temperature, exchange couplings and magnons", "method": {"name": "r²SCAN+U (U = 1.7 eV on Mn) fit to collinear orders' energies, with a classical Monte Carlo", "program": "The DFT code and UppASD 6.0.2", "known_error": "On oxides and fluorides with a U it was mostly too low, and came within a quarter of the measured ordering temperature for 7 of 9 in our first test but only 1 of 11 in a second, where it gave 0.1 to 2 times the measured one, and it was far too high for a ferromagnetic iodide."}, "notes": ["These values belong to the calculated collinear order, which may well not be the real one, and another order would have others.", "The couplings are from the energies of collinear orders, with the relaxed crystal held. 14 runs were made, in cells of up to 40 atoms. The k-meshes have 36 to 72 points.", "The model leaves out anisotropy, which can hold a collinear order against a small gain.", "The Curie–Weiss temperature is much rougher than an ordering temperature, and can have the wrong sign where couplings compete.", "A coupling's neighbours are the number of such pairs that an atom of its first site has, on average.", "With the same couplings, quantum spins S would have mean-field and Curie–Weiss temperatures (S + 1)/S times as large as these classical ones.", "With a U the couplings and magnons may still be too strong. Classical spins order too low, which can hide that in the temperature.", "The remaining notes are on the crystal's structure and ground state.", "In our tests on oxides, the gap in r²SCAN with a U missed measured ones by 0.5 eV on average, and was about as often too wide as too narrow.", "r²SCAN+U can choose the wrong magnetic order, or give one to a crystal that really has none.", "With a U, an order of the d orbitals can distort a crystal far more than it really does."], "caution": "Some of these results are doubtful; see the notes after them.", "values": {"neel_temperature_K": null, "mean_field_temperature_K": null, "curie_weiss_temperature_K": -71, "model_keeps_the_order": false, "magnon_bandwidth_meV": null, "mean_spins_with_what_they_induce_μB": {"Mn": 4.0}, "chief_couplings": [{"pair": "Mn–Mn", "distance_Å": 5.47, "neighbours": 4, "spins": "opposed", "J_meV": -2.47}, {"pair": "Mn–Mn", "distance_Å": 5.65, "neighbours": 8, "spins": "half opposed", "J_meV": -0.91}, {"pair": "Mn–Mn", "distance_Å": 7.74, "neighbours": 2, "spins": "parallel", "J_meV": -1.74}, {"pair": "Mn–Mn", "distance_Å": 7.74, "neighbours": 2, "spins": "parallel", "J_meV": 1.09}]}, "structure": {"cell": {"a": 5.473, "c": 8.236}, "sites": [["Sr", "2a", 0, 0, 0], ["Ca", "2b", 0, 0, 0.5], ["Mn", "2c", 0, 0.5, 0.25], ["Nb", "2d", 0, 0.5, 0.75], ["O", "4f", 0, 0.5, 0.512], ["O", "8h", 0.2457, 0.7457, 0.25]], "relaxed_in": "r²SCAN+U (U = 1.7 eV on Mn)", "starting_structure": "a calculated one from the Materials Project"}, "ground_state": {"method": "r²SCAN+U", "program": "dft", "energy_above_hull_meV_per_atom": 60, "magnetic_order": "antiferromagnetic"}, "notes_on_the_results": {"notes": ["Some of its fitted couplings may be false, so none of these values can be relied on.", "They are fitted to E = −Σ J e·e over pairs of unit vectors, so a positive J favours parallel spins. There are 5 couplings, out to 7.7 Å, which take in those of longer bonds. The fit misses the energies by 0.06 meV per spin, where those energies span 14 meV per spin.", "All of one atom's couplings add up to: Mn +8.56 meV. In such a sum each counts as positive where it favours this order. In the model, parallel spins lie 13 meV per spin above this order, with the structure held.", "Cooled in UppASD, the model ends in a spiral or canted state, 1.1 meV per spin below this order. That gain is 19.9% of the cooled state's energy. In that state the Mn–Mn pairs at 5.47 Å that are opposed in this order have a mean cosine of −0.42, and the Mn–Mn pairs at 7.74 Å that are parallel in this order have a mean cosine of +0.18.", "In a classical Monte Carlo (UppASD) the cooled state orders at 23 K, against 41 K in mean field. Since that state isn't the collinear order that was calculated, neither of its temperatures is given as a value.", "The fit has strong couplings of opposite signs at about 7.7 Å. They may stand in for a longer bond that it lacks, in which case its ordering temperature and magnons may be far off.", "The remaining notes are on the crystal's structure and ground state.", "The crystal's relaxation began in space group F-43m with 10 atoms in the primitive cell, and didn't keep that symmetry.", "Another structure of this formula, one from the Materials Project in space group Cm, lies 41 meV per atom below the crystal."]}, "run_times": {"this_property": ["r²SCAN+U single point, 2 runs (20 atoms, 72 k-points, spin-polarised): 37 to 40 s each on 4 vCPUs (AMD EPYC).", "r²SCAN+U single point, 12 runs (40 atoms, spin-polarised): from 22 s (36 k-points) to 63 s (45 k-points) on 16 vCPUs (AMD EPYC), summing to 7.5 min.", "UppASD, classical Heisenberg Monte Carlo temperature scan with the model's ground state (2 spins and 16 couplings per cell, supercells of some thousands of spins): 26 s on 16 vCPUs (AMD EPYC).", "Together these used 2.2 vCPU-hours."]}}